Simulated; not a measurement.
{"material": "amorphous SiO₂/largely crystalline HfO₂ with an oxide layer of 50% Ba and 50% W", "family": "dipole layers between amorphous silica and largely crystalline hafnia", "design": {"dopant": "Ba", "codopant": "W", "share": 50}, "added_cations_1e14_per_cm2": {"Ba": 3.63, "W": 3.63}, "method": "Learned potentials made this structure. NEP89 quenched the two films, and PET-MAD relaxed them, and then, with every mass set to 25 u, melted the middle of the stack at 5000 K, held it at 3200 K for 4.5 ps, cooled it to 1400 K in 9 ps and then to 100 K, and relaxed it. r²SCAN at 500 eV (PAW, Γ point, dipole correction) then relaxed it for up to 12 steps, towards 0.12 eV/Å. Atoms tagged 0 stayed where the potentials put them, and those tagged 2 moved as one body. The undoped stacks' and crystalline oxides' values were calculated beforehand in the DFT code, with the same PAW files. A threshold shift is the vacuum step of a blank, which is the same stack with a layer of HfO₂, less this stack's.", "check_against_measurements": "This method missed its check: for six elements, differences between mean shifts were 0.32 V off, where 0.25 was allowed and predicting no change gives 0.44. That supports a large change's direction, and not its size. The other quantities are unchecked. No measured shift was compared for Ba. No measured shift was compared for W.", "limits": "There is no silicon channel, gate metal or fixed charge, and the layer was put at the interface by hand. The potentials have no explicit long-range electrostatics. PET-MAD's energies favour large dipoles more than r²SCAN's do, so it probably exaggerates differences between layers. The slab's free faces can set its gap. The melt's height is fixed by an assumed volume for each oxide, which the added thickness mostly repeats.", "note": "This is one small glass. Its step scatters from glass to glass by 0.6 to 1.2 V, depending on the layer, so only the mean of many is a prediction. A state's shares are as the DFT code divides it among the atoms, and another division would give other shares.", "zero_of_the_shifts": "The blank only adds HfO₂ to HfO₂, which should shift nothing, yet its vacuum step lies 0.26 ± 0.05 V from that of the stack with no layer, for an unknown cause. So the zero of these shifts is unsure by about that much, and those from the blank were mostly more negative than the measured ones.", "threshold_shift_of_all_cells_V": {"mean": -0.804, "standard_error": 0.086, "cells": 128, "mean_from_the_stack_with_no_layer": -0.54}, "r2SCAN": {"vacuum_step_hafnia_less_silica_eV": -1.671, "slab_gap_eV": 2.593, "highest_filled_state_shares": {"O": 0.92, "Si": 0.05, "Hf": 0.0, "Ba": 0.04, "W": 0.0}, "lowest_empty_state_shares": {"O": 0.4, "Si": 0.0, "Hf": 0.05, "Ba": 0.01, "W": 0.54}, "threshold_shift_V": 0.1, "largest_force_left_eV_per_angstrom": 1.009, "dopants": {"Ba": {"effective_coordination_number": 5.37, "oxygen_bond_angstrom": 2.741, "share_of_its_oxygens_on_Si": 0.45, "share_of_its_oxygens_on_Hf": 0.4}, "W": {"effective_coordination_number": 4.67, "oxygen_bond_angstrom": 1.83, "share_of_its_oxygens_on_Si": 0.11, "share_of_its_oxygens_on_Hf": 0.5}}, "Si_O_Si_bridges": 46, "oxygens_on_one_Si": 5, "O_O_bonds": 0}, "structure_from_the_learned_potentials": {"cell_angstrom": [10.5, 10.5, 30.0], "elements": "O Si Si O O Si Si O O Si O O O O O O Si Si O O O O O Si O O O O O Si O O Si Si Si O O O O O Si O Si O O Si O Si O O O O O O Si Si Si O Si O Si O O O O O Si Si Si O O O O O O O Hf O O Hf Hf O Hf O Hf O O Hf O O O Hf O O Hf O Hf O O Hf O O O O Hf O O O Hf Hf O O O Hf O Hf O Hf O O O Hf O Hf O Hf O O O Hf O O Hf O O Hf O Hf O O O Hf O O O Ba Ba O W O W O O O O W O O W O O Ba O O O O Ba O", "tags": "011101101001001000001100111100000101100011010011010001100011010011011000122121121211212112122221111211222212211222212111211221121211122122112122111111111111111111111111", "positions_angstrom": [[3.617, 1.126, 7.266], [9.931, 1.684, 14.518], [8.152, 1.082, 11.904], [8.419, 0.708, 10.318], [2.63, 7.328, 5.439], [7.031, 5.998, 11.574], [1.683, 1.269, 10.709], [6.095, 4.151, 5.676], [7.55, 7.231, 12.537], [1.507, 3.139, 6.062], [9.418, 0.23, 5.893], [1.862, 8.287, 9.806], [2.141, 4.634, 5.823], [0.182, 6.115, 5.885], [6.052, 2.999, 10.086], [10.441, 2.784, 5.73], [6.279, 2.517, 5.867], [1.749, 6.162, 6.215], [7.219, 9.412, 6.745], [8.988, 1.961, 7.816], [2.17, 10.351, 11.414], [9.178, 0.929, 15.809], [2.459, 2.173, 5.165], [8.832, 9.543, 6.846], [8.393, 2.828, 11.451], [4.209, 8.636, 10.859], [8.728, 8.155, 10.41], [0.52, 6.156, 13.692], [9.32, 8.074, 6.45], [2.61, 7.685, 8.535], [4.846, 8.746, 6.206], [6.202, 2.205, 7.465], [6.778, 5.261, 6.667], [8.503, 8.494, 12.001], [9.443, 6.507, 6.821], [0.392, 1.094, 9.689], [6.563, 1.644, 12.294], [1.699, 2.822, 7.657], [9.465, 6.393, 8.453], [7.808, 2.2, 5.415], [0.571, 7.24, 12.552], [5.804, 6.563, 10.713], [3.26, 8.761, 5.983], [0.174, 6.527, 11.031], [5.09, 1.649, 5.15], [9.194, 1.832, 6.191], [2.936, 1.583, 9.719], [2.577, 8.838, 11.141], [9.324, 9.931, 8.344], [8.309, 5.602, 10.632], [3.969, 6.852, 8.849], [2.619, 8.9, 7.46], [6.53, 4.688, 8.166], [7.754, 9.891, 12.293], [6.806, 3.099, 11.502], [3.077, 2.262, 8.293], [6.088, 8.315, 7.112], [6.265, 6.781, 6.622], [9.37, 6.706, 10.034], [9.265, 1.2, 13.133], [3.602, 1.123, 5.635], [1.492, 2.374, 11.787], [8.343, 5.433, 6.322], [1.749, 6.509, 7.823], [5.926, 9.171, 16.077], [9.953, 8.436, 12.716], [5.746, 3.326, 8.544], [9.417, 0.884, 9.054], [5.028, 7.62, 9.824], [5.972, 8.356, 8.745], [3.092, 10.142, 5.132], [4.138, 3.494, 8.393], [0.746, 8.198, 19.157], [0.153, 7.898, 22.844], [0.202, 9.649, 24.799], [7.983, 4.155, 19.936], [1.568, 9.647, 23.324], [9.324, 10.133, 20.686], [4.98, 7.078, 13.786], [6.817, 2.64, 23.343], [10.06, 8.173, 20.708], [5.406, 0.895, 22.854], [5.792, 4.189, 20.659], [2.959, 4.857, 18.135], [9.408, 4.392, 24.435], [1.552, 5.787, 21.22], [8.261, 9.645, 24.864], [9.936, 4.142, 20.784], [2.625, 0.83, 20.046], [7.928, 4.39, 23.056], [0.582, 4.159, 19.191], [6.817, 6.142, 23.342], [3.004, 9.645, 24.858], [8.262, 6.145, 24.864], [1.568, 2.646, 23.321], [4.204, 9.341, 20.399], [5.962, 8.265, 20.584], [3.392, 7.595, 18.485], [3.563, 0.379, 14.941], [6.82, 9.642, 23.338], [5.892, 1.539, 16.344], [0.416, 0.421, 18.696], [5.447, 2.641, 24.815], [5.401, 4.39, 22.856], [1.567, 6.147, 23.324], [2.683, 7.898, 23.04], [4.037, 3.081, 20.694], [7.931, 7.892, 23.051], [9.407, 7.894, 24.434], [2.357, 4.348, 20.211], [6.55, 6.126, 21.185], [5.402, 7.886, 22.855], [8.261, 2.64, 24.868], [9.409, 0.894, 24.433], [5.448, 6.139, 24.815], [2.413, 9.351, 19.3], [0.151, 4.396, 22.843], [4.485, 1.044, 20.803], [2.225, 2.328, 16.634], [9.535, 6.138, 20.587], [0.204, 2.647, 24.8], [0.524, 0.943, 20.699], [6.592, 2.399, 21.255], [4.15, 4.395, 24.436], [5.446, 9.643, 24.805], [7.855, 6.077, 19.426], [6.446, 9.463, 18.625], [2.685, 0.895, 23.038], [9.333, 2.152, 20.708], [4.15, 7.894, 24.436], [5.161, 6.511, 16.689], [8.055, 8.017, 20.044], [7.766, 0.914, 20.232], [2.681, 4.399, 23.04], [0.203, 6.145, 24.801], [5.249, 0.164, 17.409], [0.156, 0.9, 22.842], [4.151, 0.894, 24.435], [3.154, 10.315, 17.522], [1.304, 2.827, 21.244], [7.934, 0.893, 23.048], [6.935, 8.041, 17.315], [3.004, 2.646, 24.851], [3.004, 6.148, 24.856], [2.057, 7.92, 12.364], [0.889, 4.899, 16.223], [5.401, 9.761, 13.558], [1.302, 9.551, 21.206], [4.761, 5.827, 14.998], [5.735, 4.647, 18.666], [9.675, 0.002, 17.35], [0.974, 1.16, 14.575], [5.625, 1.208, 19.227], [5.956, 7.107, 18.91], [4.113, 5.7, 20.303], [2.19, 0.726, 15.968], [8.421, 1.025, 18.28], [0.766, 9.998, 16.442], [4.284, 6.026, 18.49], [6.664, 9.984, 21.271], [8.83, 8.96, 17.274], [7.378, 3.366, 16.691], [8.073, 6.3, 17.465], [5.889, 4.502, 14.829], [6.548, 4.569, 12.184], [3.108, 5.244, 15.037], [10.429, 4.062, 12.256], [9.809, 3.245, 14.849]]}, "structure_after_r2SCAN": {"cell_angstrom": [10.5, 10.5, 30.0], "elements": "O Si Si O O Si Si O O Si O O O O O O Si Si O O O O O Si O O O O O Si O O Si Si Si O O O O O Si O Si O O Si O Si O O O O O O Si Si Si O Si O Si O O O O O Si Si Si O O O O O O O Hf O O Hf Hf O Hf O Hf O O Hf O O O Hf O O Hf O Hf O O Hf O O O O Hf O O O Hf Hf O O O Hf O Hf O Hf O O O Hf O Hf O Hf O O O Hf O O Hf O O Hf O Hf O O O Hf O O O Ba Ba O W O W O O O O W O O W O O Ba O O O O Ba O", "tags": "011101101001001000001100111100000101100011010011010001100011010011011000122121121211212112122221111211222212211222212111211221121211122122112122111111111111111111111111", "positions_angstrom": [[3.617, 1.126, 7.266], [9.846, 1.502, 14.355], [8.093, 1.062, 11.812], [8.303, 0.705, 10.225], [2.63, 7.328, 5.439], [7.008, 5.987, 11.573], [1.664, 1.245, 10.71], [6.095, 4.151, 5.676], [7.462, 7.256, 12.539], [1.507, 3.139, 6.062], [9.418, 0.23, 5.893], [1.842, 8.251, 9.806], [2.141, 4.634, 5.823], [0.182, 6.115, 5.885], [6.036, 3.033, 10.097], [10.441, 2.784, 5.73], [6.279, 2.517, 5.867], [1.749, 6.162, 6.215], [7.219, 9.412, 6.745], [8.988, 1.961, 7.816], [2.14, 10.318, 11.393], [8.951, 0.628, 15.47], [2.459, 2.173, 5.165], [8.832, 9.543, 6.846], [8.394, 2.821, 11.399], [4.173, 8.583, 10.885], [8.634, 8.135, 10.368], [0.266, 6.271, 13.725], [9.32, 8.074, 6.45], [2.61, 7.685, 8.535], [4.846, 8.746, 6.206], [6.202, 2.205, 7.465], [6.778, 5.261, 6.667], [8.412, 8.517, 11.94], [9.443, 6.507, 6.821], [0.34, 1.086, 9.73], [6.57, 1.674, 12.304], [1.699, 2.822, 7.657], [9.465, 6.393, 8.453], [7.808, 2.2, 5.415], [0.451, 7.297, 12.55], [5.796, 6.542, 10.692], [3.26, 8.761, 5.983], [0.116, 6.564, 11.041], [5.09, 1.649, 5.15], [9.194, 1.832, 6.191], [2.901, 1.558, 9.698], [2.529, 8.804, 11.149], [9.324, 9.931, 8.344], [8.282, 5.598, 10.635], [3.969, 6.852, 8.849], [2.619, 8.9, 7.46], [6.53, 4.688, 8.166], [7.613, 9.882, 12.206], [6.813, 3.115, 11.504], [3.077, 2.262, 8.293], [6.088, 8.315, 7.112], [6.265, 6.781, 6.622], [9.328, 6.701, 10.025], [9.32, 1.062, 12.901], [3.602, 1.123, 5.635], [1.521, 2.341, 11.799], [8.343, 5.433, 6.322], [1.749, 6.509, 7.823], [5.376, 8.081, 15.895], [9.863, 8.523, 12.644], [5.746, 3.326, 8.544], [9.388, 0.886, 9.046], [5.022, 7.612, 9.82], [5.972, 8.356, 8.745], [3.092, 10.142, 5.132], [4.138, 3.494, 8.393], [0.025, 7.154, 18.636], [-0.592, 6.893, 22.386], [-0.543, 8.644, 24.341], [7.253, 3.14, 19.499], [0.823, 8.643, 22.866], [8.616, 9.12, 20.157], [4.362, 6.123, 13.404], [6.072, 1.636, 22.885], [9.353, 7.154, 20.189], [4.66, -0.109, 22.396], [5.067, 3.187, 20.206], [2.223, 3.952, 17.723], [8.664, 3.387, 23.977], [0.815, 4.825, 20.77], [7.516, 8.64, 24.406], [9.198, 3.148, 20.321], [1.924, -0.173, 19.69], [7.183, 3.386, 22.598], [-0.152, 3.24, 18.755], [6.072, 5.137, 22.884], [2.258, 8.641, 24.401], [7.518, 5.14, 24.406], [0.823, 1.642, 22.864], [3.535, 8.333, 19.932], [5.195, 7.211, 20.216], [2.614, 6.621, 18.053], [3.356, -0.368, 14.913], [6.075, 8.638, 22.88], [5.723, 0.424, 15.812], [-0.106, -0.605, 18.263], [4.702, 1.636, 24.357], [4.656, 3.386, 22.398], [0.822, 5.143, 22.866], [1.938, 6.893, 22.582], [3.315, 2.115, 20.226], [7.186, 6.888, 22.593], [8.662, 6.889, 23.976], [1.644, 3.4, 19.749], [5.831, 5.163, 20.724], [4.658, 6.882, 22.398], [7.516, 1.636, 24.41], [8.664, -0.11, 23.975], [4.702, 5.134, 24.357], [1.716, 8.384, 18.855], [-0.594, 3.391, 22.385], [3.776, 0.08, 20.338], [2.123, 1.348, 16.89], [8.726, 5.155, 20.153], [-0.541, 1.642, 24.342], [-0.191, -0.046, 20.265], [5.848, 1.374, 20.792], [3.405, 3.39, 23.978], [4.701, 8.638, 24.347], [7.065, 5.036, 18.924], [6.222, 8.957, 18.184], [1.94, -0.11, 22.58], [8.633, 1.143, 20.237], [3.405, 6.889, 23.978], [4.121, 5.274, 16.189], [7.351, 7.034, 19.362], [7.058, -0.119, 19.684], [1.936, 3.395, 22.582], [-0.542, 5.14, 24.343], [4.766, -0.731, 16.924], [-0.589, -0.104, 22.384], [3.406, -0.111, 23.977], [2.607, 9.26, 17.196], [0.583, 1.852, 20.782], [7.189, -0.111, 22.59], [6.709, 7.352, 17.127], [2.259, 1.641, 24.393], [2.259, 5.143, 24.398], [1.965, 7.919, 12.382], [0.145, 5.036, 16.136], [5.348, 9.299, 13.51], [0.557, 8.515, 20.74], [3.922, 4.786, 14.415], [5.162, 3.844, 18.245], [9.23, -0.62, 16.829], [0.872, 0.979, 14.51], [4.839, 0.324, 18.731], [5.216, 6.354, 18.361], [3.433, 4.715, 19.853], [1.878, 0.018, 15.802], [7.988, 0.29, 17.808], [0.323, 9.392, 15.889], [3.581, 5.11, 18.008], [5.964, 8.931, 20.809], [8.412, 8.331, 16.53], [6.819, 2.59, 15.98], [7.534, 5.433, 17.024], [4.997, 3.405, 14.227], [6.588, 4.569, 12.232], [2.224, 4.354, 14.269], [10.496, 4.053, 12.274], [9.587, 3.038, 14.722]]}, "run_times": ["melt and quench of 2 cells with the learned potential PET-MAD, 64 runs (168 atoms): 2,217 to 6,016 s each on 4 vCPUs (AMD EPYC, Intel Xeon).", "r²SCAN relaxation, 128 runs (168 atoms): 144 to 1,282 s each on 16 vCPUs (AMD EPYC, Intel Xeon).", "HSE06 single point, 4 runs (168 atoms): 447 to 1,241 s each on 16 vCPUs (AMD EPYC, Intel Xeon)."]}